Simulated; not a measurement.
{"material": "amorphous SiO₂/largely crystalline HfO₂ with an oxide layer of 75% Ce and 25% Ac", "family": "dipole layers between amorphous silica and largely crystalline hafnia", "design": {"dopant": "Ac", "codopant": "Ce", "share": 75}, "added_cations_1e14_per_cm2": {"Ac": 1.81, "Ce": 5.44}, "method": "Learned potentials made this structure. NEP89 quenched the two films, and PET-MAD relaxed them, and then, with every mass set to 25 u, melted the middle of the stack at 5000 K, held it at 3200 K for 4.5 ps, cooled it to 1400 K in 9 ps and then to 100 K, and relaxed it. r²SCAN at 500 eV (PAW, Γ point, dipole correction) then relaxed it for up to 12 steps, towards 0.12 eV/Å. Atoms tagged 0 stayed where the potentials put them, and those tagged 2 moved as one body. The undoped stacks' and crystalline oxides' values were calculated beforehand in the DFT code, with the same PAW files. A threshold shift is the vacuum step of a blank, which is the same stack with a layer of HfO₂, less this stack's.", "check_against_measurements": "This method missed its check: for six elements, differences between mean shifts were 0.32 V off, where 0.25 was allowed and predicting no change gives 0.44. That supports a large change's direction, and not its size. The other quantities are unchecked. No measured shift was compared for Ac. No measured shift was compared for Ce.", "limits": "There is no silicon channel, gate metal or fixed charge, and the layer was put at the interface by hand. The potentials have no explicit long-range electrostatics. PET-MAD's energies favour large dipoles more than r²SCAN's do, so it probably exaggerates differences between layers. The slab's free faces can set its gap. The melt's height is fixed by an assumed volume for each oxide, which the added thickness mostly repeats.", "note": "This is one small glass. Its step scatters from glass to glass by 0.6 to 1.2 V, depending on the layer, so only the mean of many is a prediction. A state's shares are as the DFT code divides it among the atoms, and another division would give other shares.", "zero_of_the_shifts": "The blank only adds HfO₂ to HfO₂, which should shift nothing, yet its vacuum step lies 0.26 ± 0.05 V from that of the stack with no layer, for an unknown cause. So the zero of these shifts is unsure by about that much, and those from the blank were mostly more negative than the measured ones.", "threshold_shift_of_all_cells_V": {"mean": -0.595, "standard_error": 0.069, "cells": 121, "mean_from_the_stack_with_no_layer": -0.328}, "r2SCAN": {"vacuum_step_hafnia_less_silica_eV": -0.989, "slab_gap_eV": 0.933, "highest_filled_state_shares": {"O": 0.89, "Si": 0.0, "Hf": 0.04, "Ce": 0.02, "Ac": 0.05}, "lowest_empty_state_shares": {"O": 0.03, "Si": 0.0, "Hf": 0.0, "Ce": 0.97, "Ac": 0.0}, "threshold_shift_V": -0.629, "largest_force_left_eV_per_angstrom": 0.1, "dopants": {"Ac": {"effective_coordination_number": 4.91, "oxygen_bond_angstrom": 2.491, "share_of_its_oxygens_on_Si": 0.3, "share_of_its_oxygens_on_Hf": 0.5}, "Ce": {"effective_coordination_number": 4.13, "oxygen_bond_angstrom": 2.16, "share_of_its_oxygens_on_Si": 0.52, "share_of_its_oxygens_on_Hf": 0.36}}, "Si_O_Si_bridges": 40, "oxygens_on_one_Si": 16, "O_O_bonds": 0}, "structure_from_the_learned_potentials": {"cell_angstrom": [10.5, 10.5, 30.0], "elements": "O O O O Si O Si O O O O O Si O O Si Si Si O Si Si O O O Si O Si O O Si O O O Si O O O O O Si Si O O Si O O O O O Si Si O O O O O O Si Si O Si O O O Si Si O O Si O O Si O O Hf Hf O O O O O O O O O Hf Hf O Hf O Hf Hf Hf Hf O O Hf O Hf O O O O O O O O Hf Hf O Hf Hf Hf O O O Hf O O O O O O Hf O Hf O O O O O O Hf Hf O O O Hf O O O O Hf Hf O O O O Ce O O O Ce O O Ac O Ce O O Ce Ac O Ce Ce O O", "tags": "10110000110111101011100100001110110111110001000101110100000011100101001011211212112221121211122221221211121222221122222121121111121221211112221211111111111111111111111", "positions_angstrom": [[4.959, 5.144, 10.341], [8.443, 6.073, 8.006], [6.837, 1.712, 10.876], [7.851, 8.23, 13.773], [9.724, 2.888, 8.488], [2.887, 0.908, 8.192], [4.263, 3.494, 7.16], [10.034, 6.24, 5.996], [0.91, 9.334, 10.22], [0.763, 3.312, 12.208], [4.219, 4.968, 6.493], [9.544, 6.534, 10.475], [3.469, 1.806, 9.393], [3.699, 7.149, 11.162], [0.101, 8.543, 12.49], [7.697, 0.242, 6.018], [1.78, 2.089, 12.016], [8.454, 5.959, 6.373], [8.734, 0.17, 11.746], [4.062, 9.82, 13.142], [6.446, 5.354, 10.978], [3.634, 6.554, 8.355], [2.22, 6.694, 6.191], [0.892, 0.714, 12.302], [1.938, 1.7, 7.106], [7.77, 4.581, 5.783], [6.352, 8.117, 6.277], [4.83, 7.526, 6.133], [7.582, 4.772, 9.989], [5.862, 0.438, 10.795], [8.69, 2.761, 12.316], [3.028, 2.708, 6.404], [8.907, 8.84, 9.252], [8.901, 5.512, 9.418], [8.655, 2.882, 7.3], [9.234, 1.968, 9.753], [6.627, 6.877, 11.462], [8.286, 3.298, 19.359], [2.379, 2.029, 10.53], [8.441, 1.63, 11.149], [7.491, 9.409, 8.66], [9.236, 10.458, 5.574], [0.541, 7.594, 8.091], [1.129, 9.601, 11.855], [6.641, 9.567, 5.545], [3.904, 3.24, 8.752], [10.012, 4.357, 9.122], [6.685, 9.725, 10.042], [6.643, 8.289, 7.86], [3.616, 6.069, 9.949], [8.022, 4.086, 13.093], [3.02, 2.306, 13.031], [7.672, 0.173, 7.652], [8.125, 5.329, 17.059], [0.144, 10.117, 7.859], [0.609, 8.67, 5.69], [5.844, 3.1, 6.989], [0.024, 8.908, 8.939], [0.727, 7.261, 6.491], [7.322, 1.73, 5.465], [1.837, 6.233, 14.93], [6.583, 4.422, 12.335], [9.286, 0.052, 14.966], [1.306, 0.767, 5.934], [0.179, 10.134, 6.228], [3.328, 1.888, 14.591], [0.671, 2.4, 7.907], [5.986, 5.898, 14.623], [3.73, 6.478, 6.757], [7.495, 7.1, 5.731], [4.675, 0.892, 9.858], [7.357, 3.101, 6.372], [5.095, 10.424, 18.876], [5.54, 1.863, 20.789], [7.476, 7.079, 24.107], [1.086, 3.489, 20.39], [0.294, 4.384, 18.51], [8.624, 1.829, 24.534], [9.095, 5.311, 13.075], [8.95, 3.58, 22.722], [10.383, 10.369, 18.668], [2.533, 6.704, 19.235], [3.373, 5.325, 24.532], [0.976, 3.576, 22.529], [0.937, 8.828, 24.487], [1.176, 0.105, 20.344], [9.522, 1.75, 18.676], [8.625, 8.827, 24.535], [6.534, 3.725, 20.368], [6.224, 3.581, 22.522], [8.925, 8.991, 18.83], [3.657, 8.803, 19.096], [9.037, 5.256, 18.772], [7.476, 3.579, 24.108], [3.379, 8.832, 24.531], [6.183, 8.83, 24.476], [4.815, 8.831, 23.001], [7.946, 0.482, 19.154], [10.067, 8.83, 23.012], [3.378, 1.83, 24.53], [7.598, 5.608, 20.188], [3.695, 3.579, 22.714], [9.847, 2.353, 16.756], [2.909, 4.056, 20.076], [2.188, 8.823, 20.575], [3.7, 7.08, 22.722], [2.606, 0.079, 18.87], [4.815, 1.831, 23.001], [7.479, 0.078, 24.108], [0.934, 1.831, 24.489], [10.067, 1.83, 23.014], [2.229, 3.578, 24.111], [6.366, 10.471, 20.341], [5.038, 5.559, 17.054], [8.948, 7.082, 22.716], [6.179, 5.33, 24.479], [2.229, 7.079, 24.112], [6.226, 7.078, 22.52], [0.978, 7.082, 22.528], [5.038, 8.84, 20.921], [3.699, 0.082, 22.714], [3.097, 3.764, 17.596], [7.515, 8.673, 20.235], [2.234, 0.079, 24.113], [3.786, 0.313, 14.404], [6.273, 7.112, 20.472], [9.937, 7.15, 18.88], [1.151, 2.16, 18.71], [3.548, 8.615, 17.198], [0.931, 5.334, 24.48], [0.027, 5.315, 20.878], [8.621, 5.332, 24.531], [4.812, 5.329, 23.003], [3.969, 5.29, 18.828], [6.183, 1.832, 24.475], [5.113, 5.32, 20.802], [5.443, 3.61, 18.759], [1.292, 3.382, 16.914], [8.019, 8.414, 17.194], [8.952, 0.079, 22.722], [0.977, 0.078, 22.532], [6.226, 0.078, 22.522], [0.909, 7.201, 20.375], [10.063, 5.332, 23.007], [4.538, 2.772, 15.2], [10.227, 1.807, 20.783], [1.896, 2.027, 15.407], [0.821, 7.418, 15.234], [6.061, 4.174, 16.006], [2.416, 1.701, 20.869], [7.821, 3.466, 14.585], [5.26, 10.417, 12.189], [9.817, 1.71, 14.54], [2.221, 5.272, 10.228], [10.214, 8.88, 20.85], [5.39, 7.873, 16.235], [1.976, 5.908, 13.279], [4.448, 6.398, 13.1], [5.142, 7.215, 18.876], [1.162, 4.918, 15.653], [8.364, 8.419, 11.927], [9.088, 7.013, 15.425], [4.684, 8.466, 13.765], [3.663, 1.915, 19.119], [0.658, 5.392, 11.686], [3.423, 6.475, 15.141], [2.71, 9.504, 12.278]]}, "structure_after_r2SCAN": {"cell_angstrom": [10.5, 10.5, 30.0], "elements": "O O O O Si O Si O O O O O Si O O Si Si Si O Si Si O O O Si O Si O O Si O O O Si O O O O O Si Si O O Si O O O O O Si Si O O O O O O Si Si O Si O O O Si Si O O Si O O Si O O Hf Hf O O O O O O O O O Hf Hf O Hf O Hf Hf Hf Hf O O Hf O Hf O O O O O O O O Hf Hf O Hf Hf Hf O O O Hf O O O O O O Hf O Hf O O O O O O Hf Hf O O O Hf O O O O Hf Hf O O O O Ce O O O Ce O O Ac O Ce O O Ce Ac O Ce Ce O O", "tags": "10110000110111101011100100001110110111110001000101110100000011100101001011211212112221121211122221221211121222221122222121121111121221211112221211111111111111111111111", "positions_angstrom": [[4.968, 5.117, 10.337], [8.443, 6.073, 8.006], [6.839, 1.695, 10.867], [7.832, 8.204, 13.738], [9.724, 2.888, 8.488], [2.887, 0.908, 8.192], [4.263, 3.494, 7.16], [10.034, 6.24, 5.996], [0.892, 9.283, 10.246], [0.889, 3.216, 12.472], [4.219, 4.968, 6.493], [9.541, 6.513, 10.476], [3.424, 1.827, 9.401], [3.815, 7.199, 11.093], [0.083, 8.525, 12.537], [7.697, 0.242, 6.018], [1.863, 2.026, 12.015], [8.454, 5.959, 6.373], [8.762, 0.174, 11.726], [4.098, 9.722, 13.108], [6.483, 5.292, 10.909], [3.634, 6.554, 8.355], [2.22, 6.694, 6.191], [0.963, 0.656, 12.296], [1.938, 1.7, 7.106], [7.77, 4.581, 5.783], [6.352, 8.117, 6.277], [4.83, 7.526, 6.133], [7.589, 4.704, 9.903], [5.841, 0.436, 10.799], [8.8, 2.807, 12.141], [3.028, 2.708, 6.404], [8.904, 8.84, 9.249], [8.903, 5.508, 9.408], [8.655, 2.882, 7.3], [9.241, 1.913, 9.695], [6.715, 6.814, 11.371], [8.453, 3.36, 19.061], [2.248, 2.099, 10.457], [8.45, 1.609, 11.088], [7.491, 9.409, 8.66], [9.236, 10.458, 5.574], [0.541, 7.594, 8.091], [1.152, 9.534, 11.878], [6.641, 9.567, 5.545], [3.904, 3.24, 8.752], [10.012, 4.357, 9.122], [6.661, 9.739, 10.015], [6.643, 8.289, 7.86], [3.647, 6.085, 9.94], [8.094, 4.046, 12.999], [3.248, 2.139, 12.84], [7.672, 0.173, 7.652], [8.344, 5.456, 16.8], [0.144, 10.117, 7.859], [0.609, 8.67, 5.69], [5.844, 3.1, 6.989], [0.024, 8.908, 8.939], [0.727, 7.261, 6.491], [7.322, 1.73, 5.465], [1.996, 6.265, 14.787], [6.648, 4.359, 12.256], [9.518, -0.048, 14.831], [1.306, 0.767, 5.934], [0.179, 10.134, 6.228], [3.517, 1.826, 14.444], [0.671, 2.4, 7.907], [6.166, 5.807, 14.425], [3.73, 6.478, 6.757], [7.495, 7.1, 5.731], [4.592, 0.927, 9.969], [7.357, 3.101, 6.372], [5.337, 10.482, 18.579], [5.733, 1.928, 20.503], [7.715, 7.138, 23.825], [1.329, 3.553, 20.121], [0.446, 4.367, 18.278], [8.863, 1.889, 24.253], [9.175, 5.264, 12.995], [9.189, 3.64, 22.44], [10.613, 10.457, 18.418], [2.736, 6.759, 18.943], [3.613, 5.385, 24.251], [1.215, 3.636, 22.248], [1.176, 8.888, 24.206], [1.427, 0.16, 20.064], [9.746, 1.83, 18.446], [8.864, 8.887, 24.254], [6.728, 3.787, 20.084], [6.464, 3.641, 22.241], [9.171, 9.083, 18.67], [3.885, 8.863, 18.778], [9.23, 5.327, 18.512], [7.715, 3.638, 23.827], [3.619, 8.892, 24.25], [6.422, 8.89, 24.195], [5.055, 8.891, 22.72], [8.183, 0.56, 18.937], [10.306, 8.889, 22.731], [3.618, 1.889, 24.249], [7.803, 5.67, 19.92], [3.934, 3.638, 22.432], [10.046, 2.374, 16.491], [3.148, 4.103, 19.789], [2.407, 8.874, 20.276], [3.939, 7.139, 22.44], [2.828, 0.13, 18.573], [5.054, 1.89, 22.72], [7.718, 0.137, 23.827], [1.174, 1.89, 24.208], [10.306, 1.89, 22.732], [2.468, 3.637, 23.83], [6.572, 10.535, 20.068], [5.3, 5.635, 16.853], [9.187, 7.142, 22.435], [6.418, 5.389, 24.197], [2.468, 7.138, 23.831], [6.465, 7.137, 22.239], [1.217, 7.141, 22.246], [5.251, 8.908, 20.64], [3.938, 0.141, 22.433], [3.28, 3.901, 17.295], [7.732, 8.745, 20.018], [2.473, 0.138, 23.832], [3.859, 0.218, 14.37], [6.493, 7.183, 20.203], [10.166, 7.208, 18.586], [1.411, 2.222, 18.426], [3.841, 8.64, 16.895], [1.17, 5.393, 24.199], [0.263, 5.38, 20.599], [8.86, 5.391, 24.25], [5.052, 5.388, 22.722], [4.171, 5.375, 18.558], [6.422, 1.891, 24.194], [5.327, 5.382, 20.514], [5.652, 3.647, 18.46], [1.482, 3.456, 16.661], [8.23, 8.55, 17.042], [9.191, 0.138, 22.441], [1.217, 0.138, 22.251], [6.466, 0.138, 22.24], [1.135, 7.253, 20.089], [10.302, 5.392, 22.726], [4.741, 2.68, 15.039], [10.464, 1.888, 20.501], [2.074, 2.092, 15.196], [1.247, 7.602, 15.172], [6.251, 4.173, 15.864], [2.653, 1.756, 20.586], [7.93, 3.347, 14.452], [5.314, 10.334, 12.184], [9.951, 1.648, 14.368], [2.262, 5.29, 10.269], [10.436, 8.932, 20.569], [5.784, 7.925, 16.019], [1.979, 6.023, 13.12], [4.559, 6.308, 12.997], [5.37, 7.287, 18.614], [1.142, 5.031, 15.456], [8.364, 8.408, 11.894], [9.467, 7.283, 15.335], [4.731, 8.357, 13.684], [3.881, 1.97, 18.814], [0.641, 5.269, 11.678], [3.603, 6.179, 14.958], [2.736, 9.415, 12.261]]}, "run_times": ["melt and quench of 2 cells with the learned potential PET-MAD, 64 runs (167 atoms): 2,176 to 5,663 s each on 4 vCPUs (AMD EPYC, Intel Xeon).", "r²SCAN relaxation, 126 runs (167 atoms): 623 to 8,731 s each on 16 vCPUs (AMD EPYC, Intel Xeon).", "HSE06 single point, 4 runs (167 atoms): 1,169 to 1,828 s each on 16 vCPUs (AMD EPYC, Intel Xeon).", "r²SCAN relaxation, with no result as it passed its time limit: 21,604 s on 16 vCPUs (Intel Xeon)."]}